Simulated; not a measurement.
{"formula": "Sr5Co2N4", "space_group": "P4/ncc", "property": "lattice thermal conductivity", "of": {"temperature_K": 600}, "method": {"name": "the phonons' Boltzmann equation with three-phonon, four-phonon and isotope scattering but none by spins, and wave-like tunnelling between branches, on forces from r²SCAN", "program": "The DFT code, phono3py 4.13 and FourPhonon 1.3, with our own scripts for the force constants", "known_error": "In our tests near 300 K, some in PBEsol, crystals that were too anharmonic for this method or had imaginary modes came out at 0.3 to 4 times the measured value."}, "notes": ["The forces are those of the antiferromagnetic state that was calculated, at 0 K. Heat that the spins carry is left out, and so is their scattering of phonons. That scattering would lower the lattice's part, above all where the spins are disordered. In our test at 300 K, MnF₂, MnO and MnTe, and NiO and Fe₂O₃ with a U, came out at 0.7 to 1.4 times their measured conductivities, but Cr₂O₃ at 3.4 times.", "An element's sites are numbered in the order in which the structure lists them.", "Wavevectors q are in the reciprocal axes of the conventional cell.", "The remaining notes are on the crystal's structure and ground state.", "r²SCAN can choose the wrong magnetic order, or give one to a crystal that really has none."], "caution": "Some of these results are doubtful; see the notes after them.", "values": {"conductivity_W_per_m_K": null}, "structure": {"origin_choice": 2, "cell": {"a": 8.659, "c": 12.354}, "sites": [["Sr", "4c", 0.25, 0.25, 0.1542], ["Sr", "16g", 0.0765, 0.6324, 0.0987], ["Co", "8f", 0.0908, 0.9092, 0.25], ["N", "16g", 0.0479, 0.6415, 0.8873]], "relaxed_in": "r²SCAN", "starting_structure": "a measured one from the Crystallography Open Database"}, "ground_state": {"method": "r²SCAN", "program": "dft", "energy_above_hull_meV_per_atom": 0, "magnetic_order": "antiferromagnetic"}, "notes_on_the_results": {"notes": ["The conductivity isn't settled, since at 600 K the calculated widths of its phonons are on average 8.1% of their frequencies, and we trust this perturbation theory only up to 8%. Without four-phonon scattering, whose calculated rates are unsure once they are so high, the mean width would be 5.2%. The fitted force constants give no imaginary phonon.", "The solution itself came to 1.25 W/(m K), as a mean over directions. That and the figures below may be far off, and count as no values. In our tests, crystals that were too anharmonic mostly came out at 0.4 to 0.9 times their measured conductivities, but CuI at 4 times. The force constants were fitted to the forces in 32 randomly displaced supercells, with Born charges found by perturbation theory with PBEsol+U, on the crystal as relaxed in that, with a U of 3.32 eV on Co.", "By direction, the solution came to 1.17 W/(m K) in the plane of a and b, and 1.42 along c.", "The heat capacity is 1.89 MJ/(m³ K). In displacements as large as classical thermal motion's, the cubic forces are 30% of the harmonic ones. The strongest bonds set that figure, which says little of a loosely held atom. Over all the modes, most of which carry little heat, the phonons' widths are on average 8.1% of their frequencies, and would be 5.2% without four-phonon scattering. Four-phonon collisions make 13% of the scattering of those that carry the heat.", "Half of the heat is carried by phonons below 41 cm⁻¹, and nine tenths below 91, in a spectrum that reaches 715 and whose widest gap runs from 388 to 638. Half is carried by free paths of over 14 nm, in modes that hold 0.55% of the heat capacity. Half is carried by phonons that are faster than 2.4 km/s, and half by those that live longer than 4.5 ps. These medians follow whichever modes still carry the heat, so more scattering can raise them.", "By frequency, in steps of 20 cm⁻¹ from zero, the shares of the heat are 16, 31, 29, 12, 2, 2, 2 and 2%, with 4% above 160. By branch, counted from the lowest at each wavevector, the first 6 carry 25, 27, 17, 5, 7 and 2%, and the other 126 together 16%.", "These are the 8 modes with the largest shares of the heat on this mesh of 125 wavevectors, each with its number of equivalent wavevectors, its frequency, speed and lifetime, and their joint share: branch 1 at q = (1/5, 0, 0), ×4, 19 cm⁻¹, 2.5 km/s, 40 ps, 8.4%; branch 2 at q = (1/5, 1/5, 0), ×4, 27 cm⁻¹, 2.4 km/s, 26 ps, 4.2%; branch 1 at q = (1/5, 0, 1/5), ×8, 24 cm⁻¹, 2.6 km/s, 11 ps, 4.1%; branch 2 at q = (0, 0, 1/5), ×2, 14 cm⁻¹, 2.5 km/s, 61 ps, 4.0%; branch 1 at q = (0, 0, 1/5), ×2, 14 cm⁻¹, 2.5 km/s, 61 ps, 4.0%; branch 3 at q = (1/5, 0, 1/5), ×8, 43 cm⁻¹, 4.3 km/s, 3.8 ps, 3.8%; branch 3 at q = (0, 0, 1/5), ×2, 27 cm⁻¹, 4.9 km/s, 15 ps, 3.7%; branch 2 at q = (1/5, 0, 1/5), ×8, 24 cm⁻¹, 2.5 km/s, 7.9 ps, 2.8%. The modes nearest Γ also stand for the longer waves that the mesh misses, so their shares, and those of the lowest frequencies, depend on the mesh.", "It would be 12% higher without four-phonon scattering, the same with one isotope of each element, and the same by relaxation times. Tunnelling between modes gives 30% of it, or 0.38 W/(m K), which is left out of the shares of the heat above. Our own correction for the longest sound waves, which phono3py's mesh samples poorly, gives 11% of the conductivity. In grains of 100 nm, whose walls scatter every phonon, it is 1.05 W/(m K), or 84% as much. That includes 0.38 W/(m K) of tunnelling, which was calculated again with the walls' scattering added to the modes' widths. Of the heat in those grains, tunnelling aside, half is carried below 45 cm⁻¹ and nine tenths below 117, and the lowest three branches carry 63%. With tunnelling, the conductivity within such a grain is 1.00 W/(m K) along a, 1.00 along b and 1.16 along c. Tunnelling isn't calculated again for the mean values without four-phonon scattering and with one isotope of each element, but is held at 0.38 W/(m K).", "By the fitted force constants, the lowest optical mode at Γ is 61 cm⁻¹, moving the atoms mostly perpendicular to c, with 89% of its kinetic energy on Sr (69% on Sr2 and 19% on Sr1) and 11% on N; and the lowest mode of the waves that double the cell, at Z, is 33 cm⁻¹, moving the atoms mostly perpendicular to c, with 74% of its kinetic energy on Sr (58% on Sr2 and 16% on Sr1) and 16% on Co. Under 40 cm⁻¹ the fit can be off by tens of cm⁻¹, and can hide a weak instability. A mode can be low because its atoms are heavy, so these shares needn't show which atom is held most loosely.", "At 600 K its phonons are strongly damped. Heat then also shifts their frequencies, which is left out, and can change the value by a third or more.", "A separate calculation of its harmonic spectrum, by frozen waves, found no imaginary mode at its own wavevectors.", "The remaining notes are on the crystal's structure and ground state.", "Without a U, the gap in r²SCAN of a compound with moments on an open d shell can be several times too narrow."]}, "run_times": {"this_property": ["Drawing of randomly displaced supercells: 4 s on 4 vCPUs (AMD EPYC).", "r²SCAN single point, 34 runs (spin-polarised): from 2.3 min (132 atoms, 4 k-points) to 9.8 min (220 atoms, 2 k-points) on 16 vCPUs (AMD EPYC), summing to 2.4 h.", "r²SCAN single point, 2 runs (220 atoms, 2×2×2 k-mesh, spin-polarised): 7.8 to 11 min each on 32 vCPUs (Intel Xeon).", "PBEsol+U single point, 2 runs (44 atoms, 18 k-points, spin-polarised): 78 to 95 s each on 4 vCPUs (AMD EPYC).", "PBEsol+U single point, 2 runs (44 atoms, spin-polarised): 65 s (75 k-points) and 70 s (64 k-points) on 16 vCPUs (AMD EPYC).", "PBEsol+U search for the lowest filling of the orbitals (44 atoms, 4 k-points, spin-polarised, light settings): 48 s on 4 vCPUs (AMD EPYC).", "PBEsol+U relaxation (44 atoms, 36 k-points, spin-polarised, 5 steps): 94 s on 16 vCPUs (AMD EPYC).", "PBEsol+U single point with band energies, 3 runs (44 atoms, 75 k-points, spin-polarised): from 78 s (bands at 6 k-points) to 2.8 min (bands at 43 k-points) on 16 vCPUs (AMD EPYC), summing to 5.5 min.", "PBEsol+U DFPT permittivity and Born charges with their ground state (44 atoms, 75 k-points, 144-point k-mesh for the field's response in a reduced basis, spin-polarised): 27 min on 32 vCPUs (Intel Xeon).", "phono3py and FourPhonon, phonon Boltzmann transport with three-phonon scattering and randomly sampled four-phonon processes, after a fit of force constants to given forces (44 atoms, 125 three-phonon q-points): 5.2 min on 16 vCPUs (AMD EPYC).", "Together these used 67 vCPU-hours."]}}